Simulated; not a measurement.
{"formula": "La2Rh3AuSb4", "space_group": "P-4m2", "property": "orbital make-up of the electronic states", "method": {"name": "r²SCAN, with Löwdin's projections of the states", "program": "our DFT code", "known_error": "In our tests on 61 crystals, our DFT code and VASP agreed within 0.05 eV on a centre and 1 point on a share nine times in ten, but another choice of orbitals often changes a share by 10 to 60% of itself, and typically moves a centre by 0.1 eV, or by 0.3 for an early metal's d and 0.7 for a metal's p."}, "notes": ["Our DFT code projects the states on free atoms' orbitals, made orthogonal by Löwdin's method, and our own script averages over energy, so counts and shares are approximate.", "A shell's centre is the mean energy of the middle 80% of its filled states, over all its element's atoms, and its marks are the means around their 10% and 90% points. Its count includes its share of the bonds, so a formally empty shell has one too.", "Energies are from the Fermi level, and states are counted down to −12 eV, or −17 for La 5d, Sb 5s and Sb 5p. A shell may have gaps between its marks, so its centre is a mean and needn't be a level. Weight in a distant band can pull a mark far out, and the centre too.", "Densities of states are of both spins, and are converged to about 5%, except beside narrow peaks and in dips. Those at the Fermi level are averaged over about 0.1 eV, so beside a steep edge they take in its tail.", "The rest of the states lies in shells that aren't named, such as most elements' outer s, or in no orbital, as between the atoms. Most metals' empty p shells aren't projected on, so their neighbours' counts and shares take in part of that weight.", "The d shell of La is wide enough to take in part of the neighbours' states, so its weight in the filled states and at the Fermi level can be too high.", "The f shell of La is empty in the free atom, so its count is mixed in from other states, and its weight in the filled states and at the Fermi level depends much on the projection.", "These states are calculated without spin–orbit coupling, which would split Au 5d and Sb 5p."], "structure": {"cell": {"a": 4.631, "c": 10.452}, "sites": [["La", "2g", 0, 0.5, 0.2487], ["Rh", "1a", 0, 0, 0], ["Rh", "2g", 0, 0.5, 0.6155], ["Au", "1b", 0.5, 0.5, 0], ["Sb", "1c", 0.5, 0.5, 0.5], ["Sb", "1d", 0, 0, 0.5], ["Sb", "2g", 0, 0.5, 0.8624]], "relaxed_in": "r²SCAN", "starting_structure": "a calculated one from the Alexandria database"}, "values": {"filled_shells": {"La 5d": {"electrons_per_atom": 2.2, "centre_eV": -2.5, "lower_mark_eV": null, "upper_mark_eV": -0.4}, "La 4f": {"electrons_per_atom": 0.2, "centre_eV": -1.65, "lower_mark_eV": -5.0, "upper_mark_eV": -0.2}, "Rh 4d": {"electrons_per_atom": 8.5, "centre_eV": -2.58, "lower_mark_eV": -4.7, "upper_mark_eV": -0.9}, "Au 5d": {"electrons_per_atom": 9.6, "centre_eV": -5.32, "lower_mark_eV": -6.1, "upper_mark_eV": -3.4}, "Sb 5s": {"electrons_per_atom": 1.5, "centre_eV": -10.18, "lower_mark_eV": -11.4, "upper_mark_eV": -5.2}, "Sb 5p": {"electrons_per_atom": 3.3, "centre_eV": -3.81, "lower_mark_eV": -6.1, "upper_mark_eV": -0.9}}, "states_at_the_fermi_level_per_eV_per_atom": 0.39, "mean_states_per_eV_per_atom_in_ranges_from_the_fermi_level": {"−1.5 to 0 eV": 0.69, "−0.3 to 0 eV": 0.49, "0 to 0.3 eV": 0.44, "0 to 1.5 eV": 0.4}, "shares_at_the_fermi_level_percent": {"Rh 4d": 35, "Sb 5p": 26, "La 5d": 20, "La 4f": 5, "Sb 5s": 5, "Au 5d": 2, "the rest": 7}, "states_at_the_fermi_level_per_eV_per_atom_of_its_element": {"La 5d": 0.4, "La 4f": 0.094, "Rh 4d": 0.45, "Au 5d": 0.088, "Sb 5s": 0.046, "Sb 5p": 0.25}}, "ground_state": {"method": "r²SCAN", "program": "our DFT code", "energy_above_hull_meV_per_atom": 38, "magnetic_order": "none"}, "notes_on_the_results": {"notes": ["Part of La 5d lies far down, among the s bands, which pull its lower mark down to −7.9 eV, so that isn't given as a value.", "Within 1.5 eV of the Fermi level the density of states, per eV and atom and averaged over about 0.1 eV, is highest (0.90) at the lower end of that range. Within 1.5 eV of the Fermi level it is lowest (0.29) at +0.75 eV."]}, "run_times": {"this_property": ["Our DFT code, r²SCAN single point with density of states (10 atoms, 256 k-points, 1,372-point k-mesh for the density of states): 36 s on 16 vCPUs (AMD EPYC)."]}}